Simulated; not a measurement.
{"formula": "La5Ni2Al3", "space_group": "Cmcm", "property": "vacancy", "of": {"defect": "La vacancy", "site": ["La", "8g", 0.2168, 0.7552, 0.25], "charge": 0}, "method": {"name": "r²SCAN supercell, relaxed in a fixed cell", "program": "dft", "known_error": "In 25 pure metals the vacancy's energy was 0.3 eV from the measured one on average and up to 1.1 eV off; no alloy or metallic compound was checked, and of magnetic compounds only two oxides, whose O vacancies were 0.3 and 0.9 eV too high."}, "notes": ["Those differ slightly, which adds to the error of any difference between the runs, and can by itself fail a check.", "It is in a supercell of 60 atoms that repeats every 10.4 Å.", "In the compound the chemical potential of La is at most its element's, and wherever it is lower, the vacancy costs less by as much.", "An element's sites are numbered in the order in which the structure lists them."], "values": {"formation_energy_with_its_atom_put_in_its_element_eV": 1.61, "the_same_with_no_atom_moved_eV": 2.0, "element_as": "double hcp La (space group P6_3/mmc)", "change_of_net_moment_muB": 0.0}, "structure": {"cell": {"a": 14.283, "b": 6.885, "c": 10.439}, "sites": [["La", "4c", 0, 0.1051, 0.25], ["La", "8e", 0.3751, 0, 0], ["La", "8g", 0.2168, 0.7552, 0.25], ["Ni", "8f", 0, 0.1699, 0.5606], ["Al", "4c", 0, 0.6209, 0.25], ["Al", "8e", 0.1459, 0, 0]], "relaxed_in": "r²SCAN", "starting_structure": "a calculated one from the Materials Project"}, "ground_state": {"method": "r²SCAN", "program": "dft", "energy_above_hull_meV_per_atom": 3, "magnetic_order": "none"}, "notes_on_the_results": {"notes": ["Of the sites that DFT relaxed, the cheapest is La3.", "Relaxing moves the nearest atoms: 5 Al by between 0.13 Å inwards and 0.17 Å outwards; 6 La by 0.14 to 0.27 Å inwards; 2 Ni by 0.07 Å outwards.", "A learned potential (PET-OMat) gave DFT its first guesses, and found no other low minimum by pushing the atoms around this vacancy. Also relaxed: La2, 0.51 eV higher (its largest move is La's 0.50 Å). That comparison is only on the relaxation's coarser k-points. A further site was relaxed only with that potential, which puts La1 higher, though it can misrank them."]}, "run_times": {"this_property": ["The learned potential PET-OMat, relaxations of a supercell with a vacancy (59 atoms, 3 defect positions): 50 s on 16 vCPUs (AMD EPYC).", "r²SCAN relaxation in a fixed cell, 4 runs (16 k-points): from 94 s (60 atoms, 5 steps) to 2.1 min (59 atoms, 7 steps) on 16 vCPUs (AMD EPYC), summing to 7.3 min.", "r²SCAN single point, 6 runs (59 atoms): from 2.9 min to 4.9 min (both of those: 16 k-points, spin-polarised) on 16 vCPUs (AMD EPYC), summing to 22 min.", "r²SCAN single point, 3 runs: from 20 s (20 atoms, 48 k-points) to 4.0 min (59 atoms, 16 k-points) on 4 vCPUs, summing to 8.3 min.", "r²SCAN single point (59 atoms, 16 k-points, spin-polarised): 8 s on one H100 GPU.", "r²SCAN single point (20 atoms, 270 k-points): 23 min on 4 vCPUs (Intel Xeon Platinum 8175M).", "Together these used 10 vCPU-hours and 8 s of an H100.", "Its runs, timed or not, include those on the perfect crystal, but not any shared ones behind its element's energy."]}}